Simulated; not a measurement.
{"material": "amorphous SiO₂/largely crystalline HfO₂ with an oxide layer of 50% Lu and 50% Y", "family": "dipole layers between amorphous silica and largely crystalline hafnia", "design": {"dopant": "Lu", "codopant": "Y", "share": 50}, "added_cations_1e14_per_cm2": {"Lu": 3.63, "Y": 3.63}, "method": "Learned potentials made this structure. NEP89 quenched the two films, and PET-MAD relaxed them, and then, with every mass set to 25 u, melted the middle of the stack at 5000 K, held it at 3200 K for 4.5 ps, cooled it to 1400 K in 9 ps and then to 100 K, and relaxed it. r²SCAN at 500 eV (PAW, Γ point, dipole correction) then relaxed it for up to 12 steps, towards 0.12 eV/Å. Atoms tagged 0 stayed where the potentials put them, and those tagged 2 moved as one body. The undoped stacks' and crystalline oxides' values were calculated beforehand in the DFT code, with the same PAW files. A threshold shift is the vacuum step of a blank, which is the same stack with a layer of HfO₂, less this stack's.", "check_against_measurements": "This method missed its check: for six elements, differences between mean shifts were 0.32 V off, where 0.25 was allowed and predicting no change gives 0.44. That supports a large change's direction, and not its size. The other quantities are unchecked. No measured shift was compared for Lu. Measured with Y alone, in other stacks: −0.14 V for 0.1 nm of its oxide, and −0.22 V for 0.7 nm (Zheng et al., IEEE Transactions on Electron Devices, 2022).", "limits": "There is no silicon channel, gate metal or fixed charge, and the layer was put at the interface by hand. The potentials have no explicit long-range electrostatics. PET-MAD's energies favour large dipoles more than r²SCAN's do, so it probably exaggerates differences between layers. The slab's free faces can set its gap. The melt's height is fixed by an assumed volume for each oxide, which the added thickness mostly repeats.", "note": "This is one small glass. Its step scatters from glass to glass by 0.6 to 1.2 V, depending on the layer, so only the mean of many is a prediction. A state's shares are as the DFT code divides it among the atoms, and another division would give other shares.", "zero_of_the_shifts": "The blank only adds HfO₂ to HfO₂, which should shift nothing, yet its vacuum step lies 0.26 ± 0.05 V from that of the stack with no layer, for an unknown cause. So the zero of these shifts is unsure by about that much, and those from the blank were mostly more negative than the measured ones.", "threshold_shift_of_all_cells_V": {"mean": -0.373, "standard_error": 0.077, "cells": 128, "mean_from_the_stack_with_no_layer": -0.108}, "r2SCAN": {"vacuum_step_hafnia_less_silica_eV": -0.884, "slab_gap_eV": 4.251, "highest_filled_state_shares": {"O": 0.96, "Si": 0.0, "Hf": 0.04, "Lu": 0.0, "Y": 0.0}, "lowest_empty_state_shares": {"O": 0.39, "Si": 0.0, "Hf": 0.61, "Lu": 0.0, "Y": 0.0}, "threshold_shift_V": 0.15, "largest_force_left_eV_per_angstrom": 0.047, "dopants": {"Lu": {"effective_coordination_number": 4.88, "oxygen_bond_angstrom": 2.172, "share_of_its_oxygens_on_Si": 0.69, "share_of_its_oxygens_on_Hf": 0.38}, "Y": {"effective_coordination_number": 5.14, "oxygen_bond_angstrom": 2.261, "share_of_its_oxygens_on_Si": 0.5, "share_of_its_oxygens_on_Hf": 0.64}}, "Si_O_Si_bridges": 37, "oxygens_on_one_Si": 22, "O_O_bonds": 0}, "structure_from_the_learned_potentials": {"cell_angstrom": [10.5, 10.5, 29.0], "elements": "O O Si O O O O O O O Si O O O Si Si O O Si Si O O Si Si O O Si O Si Si O Si Si Si Si Si O Si Si O Si O Si O O O O O Si O O O O O O Si O O O O O O O Si O O Si O O O O O O Hf Hf Hf O O O Hf O O O O O Hf O O O Hf Hf Hf O O O Hf O O O O O Hf O O O O O O O Hf O O O O Hf O Hf O O Hf Hf O O O Hf O O O O O Hf O Hf Hf Hf Hf O Hf O O O Hf O Hf O O O Lu Y Y Lu Lu O Y O O O O Lu O O Y O O", "tags": "10100010110100101111011010000011100011111111101011110000100000100001011122112221211122111112122221211212212122121111121221112222222111121112222111111111111111111111", "positions_angstrom": [[8.459, 8.754, 9.931], [10.096, 2.97, 5.965], [3.93, 4.07, 14.181], [10.276, 7.886, 8.088], [8.275, 9.634, 7.445], [0.673, 5.413, 7.207], [8.558, 5.317, 10.072], [6.567, 9.819, 5.3], [1.199, 6.25, 9.645], [0.797, 3.999, 16.619], [7.968, 6.648, 6.314], [10.189, 3.587, 14.164], [10.433, 0.871, 7.51], [6.603, 4.826, 8.306], [10.282, 4.548, 15.467], [10.237, 1.318, 5.955], [1.725, 0.491, 12.802], [0.9, 8.903, 14.115], [8.299, 1.729, 11.758], [1.592, 5.034, 10.638], [8.426, 7.992, 5.458], [1.76, 5.421, 12.184], [9.66, 0.53, 16.801], [3.906, 7.888, 7.864], [3.307, 1.634, 10.872], [9.047, 0.356, 5.331], [1.273, 0.52, 8.341], [5.052, 3.951, 6.485], [8.095, 9.594, 5.832], [8.754, 8.41, 8.397], [6.095, 4.562, 10.803], [5.275, 7.704, 10.592], [3.1, 2.571, 9.58], [2.573, 0.771, 5.801], [4.541, 2.48, 6.936], [5.128, 10.182, 5.965], [6.017, 8.996, 11.216], [2.253, 9.784, 13.771], [7.638, 9.386, 11.203], [8.382, 9.016, 12.571], [6.967, 5.406, 9.745], [7.391, 2.279, 12.934], [5.419, 5.217, 12.119], [2.794, 4.128, 10.014], [6.509, 5.395, 13.269], [2.347, 10.496, 7.236], [9.569, 2.097, 17.382], [4.578, 6.407, 7.715], [9.39, 3.926, 9.929], [0.307, 3.955, 10.766], [6.441, 6.922, 9.845], [8.514, 2.77, 10.549], [7.896, 7.128, 7.883], [5.435, 1.147, 6.647], [3.135, 2.264, 6.139], [9.962, 4.317, 6.928], [7.624, 0.478, 10.996], [4.354, 2.448, 8.542], [2.32, 7.533, 7.626], [6.473, 6.124, 5.957], [8.878, 5.3, 6.204], [1.109, 0.936, 5.12], [4.133, 8.317, 9.508], [0.96, 6.769, 8.101], [9.624, 3.639, 8.374], [4.681, 8.892, 6.851], [5.628, 5.337, 7.108], [1.767, 2.019, 8.821], [3.78, 10.468, 5.041], [3.58, 5.584, 14.641], [7.322, 2.229, 19.465], [1.296, 10.045, 9.607], [5.7, 5.638, 21.948], [6.955, 2.136, 23.529], [6.084, 5.884, 19.86], [1.392, 2.278, 17.67], [8.423, 5.64, 22.135], [5.701, 2.137, 21.947], [5.663, 0.388, 23.904], [7.768, 6.225, 17.159], [5.661, 7.393, 23.904], [9.529, 7.657, 20.26], [3.102, 5.775, 17.558], [8.095, 8.051, 17.789], [0.408, 3.889, 23.896], [9.539, 7.389, 22.422], [4.534, 0.447, 20.281], [4.587, 8.758, 17.323], [2.292, 3.483, 18.968], [8.043, 9.079, 19.513], [2.52, 9.541, 16.908], [6.957, 9.135, 23.529], [5.156, 2.365, 17.64], [3.175, 2.139, 22.144], [5.703, 9.134, 21.946], [9.538, 3.889, 22.421], [0.409, 0.388, 23.897], [2.79, 9.423, 18.985], [8.425, 9.138, 22.136], [2.836, 2.89, 14.413], [7.898, 5.479, 19.184], [4.287, 7.391, 22.434], [6.558, 7.796, 19.987], [8.104, 7.387, 23.952], [2.85, 3.889, 23.956], [4.197, 7.03, 20.127], [5.662, 3.891, 23.904], [1.313, 6.255, 19.309], [8.102, 3.889, 23.948], [1.7, 9.138, 23.529], [0.734, 0.444, 16.414], [0.408, 7.388, 23.897], [5.202, 3.506, 15.066], [6.624, 7.268, 15.81], [3.0, 5.224, 19.42], [9.771, 1.348, 12.406], [9.253, 1.944, 19.458], [0.451, 5.633, 21.94], [9.187, 10.239, 18.12], [1.701, 5.636, 23.528], [6.956, 5.639, 23.529], [9.73, 3.774, 20.228], [0.755, 1.193, 19.19], [8.659, 4.806, 15.824], [9.538, 0.39, 22.423], [3.173, 9.141, 22.144], [2.849, 0.389, 23.959], [3.174, 5.64, 22.142], [0.448, 2.137, 21.942], [8.104, 0.387, 23.951], [4.289, 0.39, 22.435], [6.446, 10.05, 18.707], [4.755, 9.075, 19.424], [5.407, 2.144, 19.546], [4.422, 1.718, 15.914], [4.289, 3.891, 22.432], [9.222, 0.149, 20.423], [1.249, 6.578, 17.1], [5.81, 5.806, 17.847], [0.45, 9.134, 21.942], [8.421, 2.138, 22.135], [1.702, 2.138, 23.528], [2.847, 7.389, 23.957], [9.889, 5.722, 19.681], [0.5, 6.025, 15.159], [4.728, 4.102, 20.162], [9.852, 6.054, 17.706], [9.698, 10.103, 13.679], [7.318, 3.777, 14.341], [1.132, 2.678, 12.824], [4.575, 6.742, 16.292], [2.814, 10.122, 10.986], [0.897, 8.468, 17.608], [0.734, 9.507, 19.644], [4.291, 4.15, 12.601], [2.973, 1.115, 17.224], [3.124, 10.322, 15.011], [5.818, 0.537, 15.489], [2.021, 6.864, 13.778], [4.668, 6.646, 11.67], [2.595, 7.708, 15.833], [6.756, 9.422, 16.505], [3.0, 8.759, 12.724], [8.745, 0.056, 15.542]]}, "structure_after_r2SCAN": {"cell_angstrom": [10.5, 10.5, 29.0], "elements": "O O Si O O O O O O O Si O O O Si Si O O Si Si O O Si Si O O Si O Si Si O Si Si Si Si Si O Si Si O Si O Si O O O O O Si O O O O O O Si O O O O O O O Si O O Si O O O O O O Hf Hf Hf O O O Hf O O O O O Hf O O O Hf Hf Hf O O O Hf O O O O O Hf O O O O O O O Hf O O O O Hf O Hf O O Hf Hf O O O Hf O O O O O Hf O Hf Hf Hf Hf O Hf O O O Hf O Hf O O O Lu Y Y Lu Lu O Y O O O O Lu O O Y O O", "tags": "10100010110100101111011010000011100011111111101011110000100000100001011122112221211122111112122221211212212122121111121221112222222111121112222111111111111111111111", "positions_angstrom": [[8.414, 8.731, 9.932], [10.096, 2.97, 5.965], [3.595, 4.167, 14.144], [10.276, 7.886, 8.088], [8.275, 9.634, 7.445], [0.673, 5.413, 7.207], [8.459, 5.216, 10.145], [6.567, 9.819, 5.3], [1.168, 6.22, 9.637], [0.257, 3.996, 16.56], [7.968, 6.648, 6.314], [9.72, 3.694, 14.094], [10.433, 0.871, 7.51], [6.603, 4.826, 8.306], [9.8, 4.632, 15.416], [10.237, 1.318, 5.955], [1.645, 0.614, 12.7], [0.584, 9.044, 14.038], [8.112, 1.693, 11.764], [1.53, 5.011, 10.654], [8.426, 7.992, 5.458], [1.591, 5.451, 12.194], [9.138, 0.528, 16.864], [3.906, 7.888, 7.864], [3.421, 1.574, 10.807], [9.047, 0.356, 5.331], [1.273, 0.52, 8.341], [5.052, 3.951, 6.485], [8.095, 9.594, 5.832], [8.754, 8.41, 8.397], [5.918, 4.518, 10.777], [5.211, 7.664, 10.574], [3.106, 2.555, 9.588], [2.573, 0.771, 5.801], [4.541, 2.48, 6.936], [5.128, 10.182, 5.965], [5.928, 8.954, 11.211], [1.963, 9.891, 13.724], [7.548, 9.332, 11.192], [8.219, 8.945, 12.588], [6.88, 5.346, 9.785], [7.095, 2.309, 12.807], [5.226, 5.19, 12.086], [2.744, 4.099, 10.06], [6.308, 5.357, 13.239], [2.347, 10.496, 7.236], [8.988, 2.091, 17.436], [4.578, 6.407, 7.715], [9.333, 3.866, 9.93], [0.246, 3.92, 10.771], [6.41, 6.881, 9.88], [8.529, 2.649, 10.534], [7.896, 7.128, 7.883], [5.435, 1.147, 6.647], [3.135, 2.264, 6.139], [9.962, 4.317, 6.928], [7.508, 0.422, 10.989], [4.354, 2.448, 8.542], [2.32, 7.533, 7.626], [6.473, 6.124, 5.957], [8.878, 5.3, 6.204], [1.109, 0.936, 5.12], [4.112, 8.307, 9.483], [0.96, 6.769, 8.101], [9.624, 3.639, 8.374], [4.681, 8.892, 6.851], [5.628, 5.337, 7.108], [1.766, 2.016, 8.827], [3.78, 10.468, 5.041], [3.217, 5.68, 14.584], [6.777, 2.364, 19.465], [1.285, 10.044, 9.601], [5.05, 5.731, 21.942], [6.305, 2.229, 23.523], [5.543, 5.975, 19.876], [0.851, 2.361, 17.696], [7.773, 5.734, 22.128], [5.05, 2.23, 21.941], [5.013, 0.481, 23.898], [7.232, 6.279, 17.154], [5.011, 7.486, 23.897], [8.947, 7.737, 20.26], [2.542, 5.814, 17.543], [7.487, 8.104, 17.794], [-0.242, 3.982, 23.889], [8.889, 7.482, 22.416], [3.954, 0.542, 20.277], [4.069, 8.825, 17.335], [1.592, 3.632, 19.022], [7.492, 9.155, 19.515], [2.029, 9.625, 16.898], [6.307, 9.228, 23.523], [4.546, 2.52, 17.704], [2.525, 2.232, 22.137], [5.053, 9.227, 21.94], [8.887, 3.982, 22.415], [-0.241, 0.481, 23.89], [2.255, 9.517, 18.966], [7.775, 9.231, 22.129], [2.459, 3.021, 14.387], [7.366, 5.596, 19.2], [3.637, 7.484, 22.427], [5.993, 7.886, 20.004], [7.454, 7.48, 23.946], [2.199, 3.982, 23.949], [3.623, 7.13, 20.127], [5.011, 3.984, 23.898], [0.777, 6.414, 19.313], [7.452, 3.982, 23.942], [1.05, 9.231, 23.523], [0.165, 0.499, 16.312], [-0.243, 7.482, 23.89], [4.819, 3.603, 15.087], [6.092, 7.305, 15.791], [2.437, 5.33, 19.42], [9.497, 1.293, 12.586], [8.712, 2.061, 19.511], [-0.199, 5.726, 21.933], [8.814, 10.142, 18.164], [1.051, 5.73, 23.522], [6.306, 5.732, 23.523], [9.14, 3.891, 20.242], [0.205, 1.256, 19.199], [8.19, 4.885, 15.792], [8.888, 0.483, 22.417], [2.522, 9.234, 22.137], [2.198, 0.482, 23.952], [2.523, 5.733, 22.136], [-0.202, 2.23, 21.935], [7.454, 0.48, 23.944], [3.639, 0.483, 22.428], [5.916, 10.154, 18.723], [4.214, 9.174, 19.439], [4.867, 2.238, 19.591], [3.929, 1.861, 15.948], [3.639, 3.984, 22.426], [8.591, 0.261, 20.42], [0.723, 6.682, 17.095], [5.273, 5.876, 17.876], [-0.2, 9.227, 21.935], [7.771, 2.231, 22.129], [1.052, 2.231, 23.521], [2.197, 7.482, 23.95], [9.357, 5.826, 19.676], [0.053, 6.094, 15.138], [4.138, 4.188, 20.162], [9.334, 6.135, 17.692], [9.284, 10.099, 13.882], [6.969, 3.697, 14.339], [0.766, 2.727, 12.894], [4.063, 6.793, 16.321], [2.785, 10.138, 11.014], [0.401, 8.568, 17.554], [0.18, 9.575, 19.631], [4.063, 4.175, 12.593], [2.407, 1.226, 17.197], [2.722, 10.418, 15.04], [5.354, 0.707, 15.586], [1.632, 6.96, 13.77], [4.519, 6.624, 11.604], [2.113, 7.769, 15.824], [6.183, 9.464, 16.504], [2.747, 8.779, 12.798], [8.153, 0.041, 15.659]]}, "run_times": ["melt and quench of 2 cells with the learned potential PET-MAD, 64 runs (164 atoms): 2,047 to 5,212 s each on 4 vCPUs (AMD EPYC, Intel Xeon).", "r²SCAN relaxation, 128 runs (164 atoms): 135 to 1,045 s each on 16 vCPUs (AMD EPYC, Intel Xeon).", "HSE06 single point, 4 runs (164 atoms): 810 to 1,024 s each on 16 vCPUs (Intel Xeon)."]}